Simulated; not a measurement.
{"formula": "BaMgHgF6", "space_group": "Imma", "property": "Bader charges", "method": {"name": "r²SCAN, with Bader's analysis of the density", "program": "our DFT code", "known_error": "In our tests on over 100 crystals, our DFT code's and VASP's mean charges of an element differed by 0.01 e in the median, and by about 0.3 e at most, in perchlorates, where our DFT code's match a calculation with all the electrons."}, "notes": ["Sites are numbered by element in the order of the structure's list, and are given only where an element's atoms differ by 0.05 e or more.", "A Bader charge is not an oxidation state: in a salt it's usually smaller, and in an alloy it also counts how the atoms share the space.", "Our own script averages the atoms' charges, and gives any maximum of the density on a bond between two like atoms of a non-metal or metalloid to those atoms.", "The values leave out spin–orbit coupling.", "The remaining notes are on the crystal's structure and ground state.", "The gap of a halide in r²SCAN is typically 25 to 35% too narrow, by our tests.", "With spin–orbit coupling a gap in r²SCAN is usually too narrow, so it needn't be nearer the real one than the gap without."], "values": {"mean_charges_e": {"Ba": 1.75, "Mg": 1.79, "Hg": 1.34, "F": -0.81}, "charges_of_unlike_sites_e": {"F1": -0.83, "F2": -0.71, "F3": -0.83}, "mean_basin_volumes_Å3": {"Ba": 24.7, "Mg": 4.3, "Hg": 17.4, "F": 14.2}}, "structure": {"cell": {"a": 7.155, "b": 7.239, "c": 10.155}, "sites": [["Ba", "4e", 0, 0.25, 0.5813], ["Mg", "4c", 0.25, 0.25, 0.25], ["Hg", "4a", 0, 0, 0], ["F", "4e", 0, 0.25, 0.1712], ["F", "4e", 0, 0.25, 0.8651], ["F", "16j", 0.1985, 0.0595, 0.3825]], "relaxed_in": "r²SCAN", "starting_structure": "a calculated one from the Alexandria database"}, "ground_state": {"method": "r²SCAN", "program": "our DFT code", "energy_above_hull_meV_per_atom": 38, "magnetic_order": "none"}, "run_times": {"this_property": ["Our DFT code, r²SCAN single point with Bader charges (18 atoms, 144 k-points): 35 s on 4 vCPUs (Intel Xeon)."]}}